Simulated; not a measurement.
{"series": "Responses to fields and strains: ZrO2 with 2n Y on cation sites, n Si on cation sites and n anion vacancies, in a cell of 32 formula units, stress-free", "what_changes": "the number n", "about": "These values are gathered from the members' own records, and the series may have further members that aren't given here. A pair of members is compared in the methods that have both. The methods disagree on it if two put it in opposite orders, each by more than any stated margin, and it's otherwise too close to tell if one is within that margin. Signs are counted likewise. A percentage is null where the mean size is within the margin. Agreement between methods doesn't show that they're right.", "quantities": [{"quantity": "the polar phase's mean static permittivity", "methods_and_checks": ["DFT, for one domain at 0 K, from structures that the learned potential PET-MAD proposed. Each functional has its own relaxations. Against measurements, the static permittivity of stress-free cells in r²SCAN+rVV10 had errors of −31 to +145% (8 values) in HfO2 and its alloys and −11 to +27% (6 values) in ZrO2 and its alloys."], "members": [{"member": "n = 0 (Zr32O64)", "r²SCAN+rVV10": 25.0, "r²SCAN": 25.8, "PBEsol": 26.4, "LDA": 24.5, "HSE06": 24.8}, {"member": "n = 1 (Zr29Y2SiO63)", "r²SCAN+rVV10": 26.6, "r²SCAN": 27.1, "PBEsol": 27.8, "LDA": 26.6, "HSE06": 25.6}, {"member": "n = 2 (Zr26Y4Si2O62)", "note": "In LDA the polar cell lies 30% of the way from the pure phase to the tetragonal phase, so its piezoelectric constants can be far from an undistorted one's.", "r²SCAN+rVV10": 30.4, "r²SCAN": 29.5, "PBEsol": 31.7, "LDA": 31.6}], "agreement": {"margin": 0.3, "all methods": {"on_each_member's_sign": {"agree": 3, "disagree": 0}, "on_each_pair's_order": {"agree": 3, "disagree": 0}}, "r²SCAN against r²SCAN+rVV10": {"on_each_member's_sign": {"agree": 3, "disagree": 0}, "on_each_pair's_order": {"agree": 3, "disagree": 0}, "mean_difference": 0.133, "mean_absolute_difference_as_percent_of_the_mean_size": 2.7, "mean_absolute_difference_in_changes_between_members_as_percent_of_their_mean_size": 31.5}, "PBEsol against r²SCAN+rVV10": {"on_each_member's_sign": {"agree": 3, "disagree": 0}, "on_each_pair's_order": {"agree": 3, "disagree": 0}, "mean_difference": 1.3, "mean_absolute_difference_as_percent_of_the_mean_size": 4.8, "mean_absolute_difference_in_changes_between_members_as_percent_of_their_mean_size": 3.7}, "LDA against r²SCAN+rVV10": {"on_each_member's_sign": {"agree": 3, "disagree": 0}, "on_each_pair's_order": {"agree": 3, "disagree": 0}, "mean_difference": 0.233, "mean_absolute_difference_as_percent_of_the_mean_size": 2.1, "mean_absolute_difference_in_changes_between_members_as_percent_of_their_mean_size": 31.5}, "HSE06 against r²SCAN+rVV10": {"on_each_member's_sign": {"agree": 2, "disagree": 0}, "on_each_pair's_order": {"agree": 1, "disagree": 0}, "mean_difference": -0.6, "mean_absolute_difference_as_percent_of_the_mean_size": 2.3, "mean_absolute_difference_in_changes_between_members_as_percent_of_their_mean_size": 50.0}}}, {"quantity": "the polar phase's e33, in C/m²", "methods_and_checks": ["DFT, for one domain at 0 K, from structures that the learned potential PET-MAD proposed. Each functional has its own relaxations. Signs are for an axis along the polarisation, as counted from the fluorite structure. This quantity wasn't checked against measurements in HfO2 or ZrO2."], "members": [{"member": "n = 0 (Zr32O64)", "r²SCAN+rVV10": -1.66, "r²SCAN": -1.48, "PBEsol": -1.56, "LDA": -1.78, "HSE06": -1.41}, {"member": "n = 1 (Zr29Y2SiO63)", "r²SCAN+rVV10": -0.76, "r²SCAN": -0.58, "PBEsol": -0.64, "LDA": -0.96, "HSE06": -0.6}, {"member": "n = 2 (Zr26Y4Si2O62)", "note": "In LDA the polar cell lies 30% of the way from the pure phase to the tetragonal phase, so its piezoelectric constants can be far from an undistorted one's.", "r²SCAN": -0.79, "PBEsol": -0.61, "LDA": -0.55}]}, {"quantity": "the polar phase's d33 with its plane clamped, in pm/V", "methods_and_checks": ["DFT, for one domain at 0 K, from structures that the learned potential PET-MAD proposed. Each functional has its own relaxations. Signs are for an axis along the polarisation, as counted from the fluorite structure. This quantity wasn't checked against measurements in HfO2 or ZrO2."], "members": [{"member": "n = 0 (Zr32O64)", "r²SCAN+rVV10": -4.43, "r²SCAN": -3.9, "PBEsol": -4.29, "LDA": -4.76, "HSE06": -3.56}, {"member": "n = 1 (Zr29Y2SiO63)", "r²SCAN+rVV10": -1.82, "r²SCAN": -1.32, "PBEsol": -1.5, "LDA": -2.37, "HSE06": -1.38}, {"member": "n = 2 (Zr26Y4Si2O62)", "note": "In LDA the polar cell lies 30% of the way from the pure phase to the tetragonal phase, so its piezoelectric constants can be far from an undistorted one's.", "r²SCAN": -2.41, "PBEsol": -1.95, "LDA": -1.25}]}, {"quantity": "the tetragonal phase's mean static permittivity", "methods_and_checks": ["DFT, for one domain at 0 K, from structures that the learned potential PET-MAD proposed. Each functional has its own relaxations. Against measurements, the static permittivity of stress-free cells in r²SCAN+rVV10 had errors of −31 to +145% (8 values) in HfO2 and its alloys and −11 to +27% (6 values) in ZrO2 and its alloys."], "members": [{"member": "n = 0 (Zr32O64)", "r²SCAN+rVV10": 48.7, "r²SCAN": 56.8, "PBEsol": 51.5, "LDA": 40.2, "HSE06": 52.3}, {"member": "n = 1 (Zr29Y2SiO63)", "note": "In HSE06 the tetragonal cell has distorted with the cell's own period, and only 79% of the Hf and Zr that could have eight bonds keep them. That can halve its permittivity. The other methods are in a less distorted form.", "r²SCAN+rVV10": 36.2, "r²SCAN": 39.7, "PBEsol": 40.9, "LDA": 33.6, "HSE06": 38.1}, {"member": "n = 2 (Zr26Y4Si2O62)", "note": "In every method the tetragonal cell has distorted with the cell's own period, and only 36 to 77% of the Hf and Zr that could have eight bonds keep them. That can halve its permittivity. The tetragonal phase's atoms moved further after its cell was relaxed, which leaves a stress of 1.6 GPa in r²SCAN.", "r²SCAN+rVV10": 30.7, "r²SCAN": 29.5, "PBEsol": 33.1, "LDA": 29.4, "HSE06": 29.1}], "agreement": {"margin": 0.4, "all methods": {"on_each_member's_sign": {"agree": 3, "disagree": 0}, "on_each_pair's_order": {"agree": 3, "disagree": 0}}, "r²SCAN against r²SCAN+rVV10": {"on_each_member's_sign": {"agree": 3, "disagree": 0}, "on_each_pair's_order": {"agree": 3, "disagree": 0}, "mean_difference": 3.47, "mean_absolute_difference_as_percent_of_the_mean_size": 11.1, "mean_absolute_difference_in_changes_between_members_as_percent_of_their_mean_size": 51.7}, "PBEsol against r²SCAN+rVV10": {"on_each_member's_sign": {"agree": 3, "disagree": 0}, "on_each_pair's_order": {"agree": 3, "disagree": 0}, "mean_difference": 3.3, "mean_absolute_difference_as_percent_of_the_mean_size": 8.6, "mean_absolute_difference_in_changes_between_members_as_percent_of_their_mean_size": 12.8}, "LDA against r²SCAN+rVV10": {"on_each_member's_sign": {"agree": 3, "disagree": 0}, "on_each_pair's_order": {"agree": 3, "disagree": 0}, "mean_difference": -4.13, "mean_absolute_difference_as_percent_of_the_mean_size": 10.7, "mean_absolute_difference_in_changes_between_members_as_percent_of_their_mean_size": 40.0}, "HSE06 against r²SCAN+rVV10": {"on_each_member's_sign": {"agree": 3, "disagree": 0}, "on_each_pair's_order": {"agree": 3, "disagree": 0}, "mean_difference": 1.3, "mean_absolute_difference_as_percent_of_the_mean_size": 6.1, "mean_absolute_difference_in_changes_between_members_as_percent_of_their_mean_size": 28.9}}}, {"quantity": "the monoclinic phase's mean static permittivity", "methods_and_checks": ["DFT, for one domain at 0 K, from structures that the learned potential PET-MAD proposed. Each functional has its own relaxations. Against measurements, the static permittivity of stress-free cells in r²SCAN+rVV10 had errors of −31 to +145% (8 values) in HfO2 and its alloys and −11 to +27% (6 values) in ZrO2 and its alloys."], "members": [{"member": "n = 0 (Zr32O64)", "r²SCAN+rVV10": 19.8, "r²SCAN": 20.1, "PBEsol": 20.6, "LDA": 19.5, "HSE06": 19.2}, {"member": "n = 1 (Zr29Y2SiO63)", "r²SCAN+rVV10": 19.2, "r²SCAN": 19.6, "PBEsol": 20.1, "LDA": 19.1, "HSE06": 18.9}, {"member": "n = 2 (Zr26Y4Si2O62)", "note": "In r²SCAN+rVV10, r²SCAN, LDA and HSE06 the monoclinic cell lies 26 to 32% of the way from the pure phase to the tetragonal phase, so its permittivity can be far from an undistorted one's.", "r²SCAN+rVV10": 19.3, "r²SCAN": 18.8, "PBEsol": 20.1, "LDA": 18.6, "HSE06": 18.0}], "agreement": {"margin": 0.2, "all methods": {"on_each_member's_sign": {"agree": 3, "disagree": 0}, "on_each_pair's_order": {"agree": 2, "disagree": 0, "too_close_to_tell": 1}}, "r²SCAN against r²SCAN+rVV10": {"on_each_member's_sign": {"agree": 3, "disagree": 0}, "on_each_pair's_order": {"agree": 2, "disagree": 0, "too_close_to_tell": 1}, "mean_difference": 0.0667, "mean_absolute_difference_as_percent_of_the_mean_size": 2.1, "mean_absolute_difference_in_changes_between_members_as_percent_of_their_mean_size": 150.0}, "PBEsol against r²SCAN+rVV10": {"on_each_member's_sign": {"agree": 3, "disagree": 0}, "on_each_pair's_order": {"agree": 2, "disagree": 0, "too_close_to_tell": 1}, "mean_difference": 0.833, "mean_absolute_difference_as_percent_of_the_mean_size": 4.3, "mean_absolute_difference_in_changes_between_members_as_percent_of_their_mean_size": 16.7}, "LDA against r²SCAN+rVV10": {"on_each_member's_sign": {"agree": 3, "disagree": 0}, "on_each_pair's_order": {"agree": 2, "disagree": 0, "too_close_to_tell": 1}, "mean_difference": -0.367, "mean_absolute_difference_as_percent_of_the_mean_size": 1.9, "mean_absolute_difference_in_changes_between_members_as_percent_of_their_mean_size": 100.0}, "HSE06 against r²SCAN+rVV10": {"on_each_member's_sign": {"agree": 3, "disagree": 0}, "on_each_pair's_order": {"agree": 2, "disagree": 0, "too_close_to_tell": 1}, "mean_difference": -0.733, "mean_absolute_difference_as_percent_of_the_mean_size": 3.8, "mean_absolute_difference_in_changes_between_members_as_percent_of_their_mean_size": 166.7}}}]}